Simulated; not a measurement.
{"formula": "Li6Ce2UN6", "space_group": "P-31m", "property": "orbital make-up of the electronic states", "method": {"name": "r²SCAN, with Löwdin's projections of the states", "program": "our DFT code", "known_error": "In our tests on 61 crystals, our DFT code and VASP agreed within 0.05 eV on a centre and 1 point on a share nine times in ten, but another choice of orbitals often changes a share by 10 to 60% of itself, and typically moves a centre by 0.1 eV, or by 0.3 for an early metal's d and 0.7 for a metal's p."}, "notes": ["Our DFT code projects the states on free atoms' orbitals, made orthogonal by Löwdin's method, and our own script averages over energy, so counts and shares are approximate.", "A shell's centre is the mean energy of the middle 80% of its filled states, over all its element's atoms, and its marks are the means around their 10% and 90% points. Its count includes its share of the bonds, so a formally empty shell has one too.", "What a shell has below the lowest energy that is counted, as in the 2s bands of N, O and F, is left out, so its count can be short.", "Energies are from the Fermi level, and states are counted down to −12 eV. A shell may have gaps between its marks, so its centre is a mean and needn't be a level. Weight in a distant band can pull a mark far out, and the centre too.", "In reality the 5f states of U are much changed by spin–orbit coupling and by correlation, which are left out, so their figures are only a rough guide.", "Densities of states are of both spins, and are converged to about 5%, except beside narrow peaks and in dips. Those at the Fermi level are averaged over about 0.1 eV, so beside a steep edge they take in its tail.", "The rest of the states lies in shells that aren't named, such as most elements' outer s, or in no orbital, as between the atoms. Most metals' empty p shells aren't projected on, so their neighbours' counts and shares take in part of that weight.", "The d shells of Ce and U are wide enough to take in part of the neighbours' states, so their weight in the filled states and at the Fermi level can be too high.", "These states are calculated without spin–orbit coupling, which would split Ce 4f.", "The remaining notes are on the crystal's structure and ground state.", "r²SCAN leaves the 4f electron of trivalent Ce at the Fermi level, which can make an insulator a metal. A partly filled 4f shell has several states in r²SCAN, and a calculation can end in one that is up to 0.1 eV per atom above the lowest.", "A partly filled 5f shell has several states in r²SCAN, and a calculation can end in one that is up to 0.1 eV per atom above the lowest, with another gap and another ranking of the magnetic orders. In our tests, r²SCAN's volumes for metals with moments on uranium ran from 4% too small to 7% too large. In our tests against measurement, r²SCAN bound U₂N₃ too strongly, by 0.12 to 0.15 eV per atom, though it had UN's formation energy right.", "r²SCAN can give a metal moments that are too large, or that the real one lacks, and can choose the wrong order."], "caution": "The crystal's structure or ground state is in some doubt; see the notes after the results.", "structure": {"cell": {"a": 6.185, "c": 5.45}, "sites": [["Li", "6k", 0.3243, 0, 0.3972], ["Ce", "2c", "1/3", "2/3", 0], ["U", "1a", 0, 0, 0], ["N", "6k", 0.3125, 0, 0.7736]], "relaxed_in": "r²SCAN", "starting_structure": "a calculated one, made by putting other elements into a structure from the Materials Project or the Crystallography Open Database and relaxing it with the learned potential PET-OMat"}, "values": {"filled_shells": {"Ce 5d": {"electrons_per_atom": 1.6, "centre_eV": -3.46, "lower_mark_eV": -4.5, "upper_mark_eV": -2.3}, "Ce 4f": {"electrons_per_atom": 1.0, "centre_eV": -1.28, "lower_mark_eV": -3.2, "upper_mark_eV": 0.0}, "U 6d": {"electrons_per_atom": 1.9, "centre_eV": -3.84, "lower_mark_eV": -4.6, "upper_mark_eV": -2.7}, "U 5f": {"electrons_per_atom": 2.7, "centre_eV": -1.86, "lower_mark_eV": -3.4, "upper_mark_eV": -0.5}, "N 2p": {"electrons_per_atom": 4.1, "centre_eV": -3.07, "lower_mark_eV": -4.2, "upper_mark_eV": -2.0}}, "states_at_the_fermi_level_per_eV_per_atom": 0.48, "mean_states_per_eV_per_atom_in_ranges_from_the_fermi_level": {"−1.5 to 0 eV": 0.089, "−0.3 to 0 eV": 0.22, "0 to 0.3 eV": 0.22, "0 to 1.5 eV": 1.17}, "shares_at_the_fermi_level_percent": {"Ce 4f": 95, "U 5f": 1, "Ce 5d": 1, "N 2p": 1, "the rest": 1}, "states_at_the_fermi_level_per_eV_per_atom_of_its_element": {"Ce 5d": 0.045, "Ce 4f": 3.44, "U 6d": 0.02, "U 5f": 0.11, "N 2p": 0.015}}, "ground_state": {"method": "r²SCAN", "program": "our DFT code", "energy_above_hull_meV_per_atom": 0, "magnetic_order": "antiferromagnetic"}, "notes_on_the_results": {"notes": ["Within 1.5 eV of the Fermi level the density of states, per eV and atom and averaged over about 0.1 eV, is highest (2.97) at +1.15 eV. It stays above half of that from +0.73 to +1.38 eV. Unaveraged, it is under 0.002, as in a gap or a very light band, from about −1.52 to −0.52 eV.", "The remaining notes are on the crystal's structure and ground state.", "The ground state's moments on uranium are the spins alone, without the orbital moments that spin–orbit coupling brings. The real moments on uranium, and their order, may be quite different, and in many such metals they vanish.", "The ground state's Fermi level lies about 0.1 eV above a gap of about 0.4 eV, with 2 electrons between them for every 30 atoms, and about 0.2 eV below a gap of about 0.4 eV, with 2 holes between them for every 30 atoms. DFT can miss strong correlation in the 5f bands of uranium, so the real states at the Fermi level may be quite different."]}, "run_times": {"this_property": ["Our DFT code, r²SCAN single point with density of states (30 atoms, 196 k-points, 864-point k-mesh for the density of states, spin-polarised): 53 s on 16 vCPUs (Intel Xeon)."]}}